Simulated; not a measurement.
{"formula": "TlAg2MoCl6", "space_group": "R-3", "property": "refractive index and optical absorption", "method": {"name": "r²SCAN+U+rVV10 by independent particles, moved to HSE06's gap, without excitons, local fields, phonons or spin–orbit coupling", "program": "dft", "known_error": "We have no test on magnets, and in our tests on 54 other crystals with direct gaps over 1.2 eV, it missed the refractive index measured below the gap by 3% on average."}, "notes": ["In a magnet one shift for all transitions is crude, and those within an ion's own shell, which colour many such crystals, are missing. With Tl, spin–orbit coupling could lower the edge by anything from almost nothing to about 1.2 eV, and no value from this spectrum is corrected for that. If p, d or f levels of Tl form a band edge, spin–orbit coupling mixes them, which can brighten a weak or forbidden transition, though not one that parity forbids.", "Spin–orbit coupling, which is left out, may change the gap and this spectrum.", "The onsets share the error of HSE06's gap. In our one test on a magnet of a 4d or 5d metal HSE06's gap was about 2 eV wider than the measured one, and in 44 magnetic insulators of 3d metals it missed by 0.7 eV on average.", "The remaining notes are on the crystal's structure and ground state.", "r²SCAN+U+rVV10 can choose the wrong magnetic order, or give one to a crystal that really has none."], "caution": "Some of these results are doubtful; see the notes after them.", "structure": {"cell": {"a": 6.674, "c": 21.023}, "sites": [["Tl", "3a", 0, 0, 0], ["Ag", "6c", 0, 0, 0.162], ["Mo", "3b", 0, 0, 0.5], ["Cl", "18f", -0.0171, 0.2928, 0.5688]], "relaxed_in": "r²SCAN+U+rVV10 (U = 2.7 eV on Mo)", "starting_structure": "a calculated one from the Alexandria database"}, "values": {"refractive_index_at_long_wavelengths": 1.97, "electronic_permittivity": 3.88, "refractive_index_at_589_nm": 2.03, "refractive_index_at_589_nm_by_polarisation": {"across c": 2.03, "along c": 2.04}, "birefringence_at_long_wavelengths": 0.012, "birefringence_at_589_nm": 0.015, "abbe_number": 21, "onset_of_direct_absorption_at_1_per_μm_eV": 3.63, "onset_above_band_gap_eV": 0.14, "onset_of_direct_absorption_at_10_per_μm_eV": 4.5, "direct_absorption_at_589_nm_per_μm": 0, "efficiency_of_an_ideal_solar_cell_0.5_μm_thick_by_direct_absorption_percent": 0.8}, "ground_state": {"method": "r²SCAN+U+rVV10", "program": "dft", "energy_above_hull_meV_per_atom": 33, "magnetic_order": "antiferromagnetic"}, "notes_on_the_results": {"notes": ["Every transition is moved up by 0.34 eV, which makes the least direct gap 3.50 eV, as in HSE06. That is also its band gap, to within 0.02 eV.", "The transition across r²SCAN+U+rVV10's least direct gap is forbidden or nearly so: its Kane energy 2|p|²/m is under 0.01 eV. The first transition at that point whose mean Kane energy is 1 eV or more lies 1.70 eV higher.", "The polarisations' onsets lie close together: their spread, from where one reaches 1 per μm to where all do, is 0.07 eV.", "Up to 10 eV, the mean ε₂, smoothed by 0.1 eV, has peaks of 4.7 at 6.1 eV and 4.4 at 7.0 eV.", "The order of its spins splits polarisations that the given structure makes alike, so the spread of the onsets is unsure, and the birefringence may owe something to that order.", "The remaining notes are on the crystal's structure and ground state.", "The crystal's relaxation moved far from the starting structure.", "The gap in r²SCAN+U+rVV10 may be too narrow, but a U on Mo or W can also open a gap in a crystal that is really a metal."]}, "run_times": {"this_property": ["HSE06 single point with band energies (20 atoms, 12 k-points, bands at 6 k-points, spin-polarised): 2.0 min on 16 vCPUs (Intel Xeon).", "PBEsol+U single point (20 atoms, 6 k-points, spin-polarised): 15 s on 4 vCPUs (Intel Xeon).", "HSE06 single point (20 atoms, 12 k-points, spin-polarised): 61 s on 16 vCPUs (Intel Xeon).", "r²SCAN+U+rVV10 single point with independent-particle optics (20 atoms, 100 k-points, 214 bands, k·p interpolation between the k-points, spin-polarised): 5.3 min on 16 vCPUs (Intel Xeon).", "r²SCAN+U+rVV10 single point with independent-particle optics (20 atoms, 100 k-points, 1 k-point for the optics, 52 empty bands, spin-polarised): 1.9 min on 16 vCPUs (Intel Xeon).", "Together these used 2.8 vCPU-hours."]}}